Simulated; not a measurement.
{"formula": "Ba2Sr3Pd2", "space_group": "C2/m", "property": "Bader charges", "method": {"name": "r²SCAN, with Bader's analysis of the density", "program": "our DFT code", "known_error": "In our tests on over 100 crystals, our DFT code's and VASP's mean charges of an element differed by 0.01 e in the median, and by about 0.3 e at most, in perchlorates, where our DFT code's match a calculation with all the electrons."}, "notes": ["Sites are numbered by element in the order of the structure's list, and are given only where an element's atoms differ by 0.05 e or more.", "A Bader charge is not an oxidation state: in a salt it's usually smaller, and in an alloy it also counts how the atoms share the space.", "Our own script averages the atoms' charges, and gives any maximum of the density on a bond between two like atoms of a non-metal or metalloid to those atoms.", "Electrons between the atoms, as in an electride, count as an atom's unless the density has a maximum there."], "structure": {"cell": {"a": 14.311, "b": 4.297, "c": 10.359, "beta": 117.07}, "sites": [["Ba", "4i", 0.3217, 0, 0.2053], ["Sr", "2a", 0, 0, 0], ["Sr", "4i", 0.1239, 0, 0.4207], ["Pd", "4i", 0.3247, 0, 0.7557]], "relaxed_in": "r²SCAN", "starting_structure": "a calculated one from the Alexandria database"}, "values": {"mean_charges_e": {"Ba": 0.79, "Sr": 0.85, "Pd": -2.06}, "charges_of_unlike_sites_e": {"Sr1": 0.92, "Sr2": 0.81}, "mean_basin_volumes_Å3": {"Ba": 41.0, "Sr": 34.5, "Pd": 49.1}}, "ground_state": {"method": "r²SCAN", "program": "our DFT code", "energy_above_hull_meV_per_atom": 33, "magnetic_order": "none"}, "run_times": {"this_property": ["Our DFT code, r²SCAN single point with Bader charges (7 atoms, 300 k-points): 37 s on 4 vCPUs (AMD EPYC)."]}}